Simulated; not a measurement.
{"formula": "Sr2Nb2O7", "space_group": "C2/m", "property": "refractive index and optical absorption", "method": {"name": "r²SCAN by independent particles, moved to HSE06's gap, without excitons, local fields, phonons or spin–orbit coupling", "program": "dft", "known_error": "In our tests on 54 crystals with direct gaps over 1.2 eV, it missed the refractive index measured below the gap by 3% on average, while Abbe numbers were about a quarter too high, and absorption near the edge was often only half the measured."}, "notes": ["The onsets share the error of HSE06's gap. In our tests on 35 oxides of early transition metals to which it gave over 4 eV, HSE06's gap was always wider than the measured one, mostly an edge of absorption, by 1.0 eV on average.", "Coordinates of k are in the reciprocal axes of the conventional cell.", "The remaining notes are on the crystal's structure and ground state.", "In a wide-gap oxide of Ti, V, Nb, Ta, Mo or W, the gap in r²SCAN is typically 0 to 15% below the measured edge of absorption, by our tests."], "structure": {"cell": {"a": 6.992, "b": 10.256, "c": 5.599, "beta": 102.14}, "sites": [["Sr", "4g", 0, 0.3119, 0], ["Nb", "4i", 0.2475, 0, 0.3981], ["O", "2c", 0, 0, 0.5], ["O", "4i", 0.4282, 0, 0.7006], ["O", "8j", 0.2292, 0.1498, 0.2164]], "relaxed_in": "r²SCAN", "starting_structure": "a calculated one from the Alexandria database"}, "values": {"refractive_index_at_long_wavelengths": 1.82, "electronic_permittivity": 3.3, "refractive_index_at_589_nm": 1.85, "refractive_index_at_589_nm_by_polarisation": {"at 14° from a": 1.82, "at 26° from c": 1.85, "along b": 1.87}, "birefringence_at_long_wavelengths": 0.052, "birefringence_at_589_nm": 0.053, "abbe_number": 35, "onset_of_direct_absorption_at_1_per_μm_eV": 5.81, "onset_above_band_gap_eV": 0.21, "onset_of_direct_absorption_at_10_per_μm_eV": 5.86, "direct_absorption_at_589_nm_per_μm": 0, "efficiency_of_an_ideal_solar_cell_0.5_μm_thick_by_direct_absorption_percent": 0.0}, "measured": ["Measured on Sr2Nb2O7 (Cmc21): refractive index 2.16 (at 589 nm, middle principal value).", "Measured on Sr2Nb2O7 (Cmc21): refractive index 2.06 (at 589 nm, least principal value)."], "ground_state": {"method": "r²SCAN", "program": "dft", "energy_above_hull_meV_per_atom": 75, "magnetic_order": "none"}, "notes_on_the_results": {"notes": ["Every transition is moved up by 1.07 eV, which makes the least direct gap 5.78 eV, as in HSE06. The band gap in HSE06 is 5.60 eV, and without phonons nothing is absorbed between the two.", "The transition across r²SCAN's least direct gap, at a point near k = (0.53, 0, 0.16), is weak: its Kane energy 2|p|²/m is 0.02 eV, as a mean over polarisations. The first transition at that point whose mean Kane energy is 1 eV or more lies 1.24 eV higher. But absorption is strong just above that gap, so the transition across the least direct gap doesn't describe the edge.", "The polarisations' onsets lie close together: their spread, from where one reaches 1 per μm to where all do, is 0.04 eV.", "Up to 13 eV, the mean ε₂, smoothed, has peaks of 4.2 at 6.2 eV, 3.5 at 7.2 eV, 5.0 at 8.8 eV and 4.7 at 10.2 eV.", "The remaining notes are on the crystal's structure and ground state.", "The crystal lies 75 meV per atom above another structure of this formula, a measured one (COD 2106522) in space group Cmc2_1."]}, "run_times": {"this_property": ["HSE06 single point with band energies (11 atoms, 30 k-points, bands at 6 k-points): 12 s on 16 vCPUs (AMD EPYC).", "r²SCAN single point with independent-particle optics, 2 runs (11 atoms, 80 k-points): 16 s (1 k-point for the optics, 44 empty bands) and 3.0 min (60 empty bands) on 4 vCPUs.", "Together these used 16 vCPU-minutes."]}}